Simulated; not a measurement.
{"formula": "Eu4AsSe3", "space_group": "I4/mmm", "property": "Bader charges", "method": {"name": "r²SCAN+rVV10, with Bader's analysis of the density", "program": "our DFT code", "known_error": "In our tests on over 100 crystals, our DFT code's and VASP's mean charges of an element differed by 0.01 e in the median, and by about 0.3 e at most, in perchlorates, where our DFT code's match a calculation with all the electrons."}, "notes": ["A Bader charge is not an oxidation state: in a salt it's usually smaller, and in an alloy it also counts how the atoms share the space.", "Our own script averages the atoms' charges, and gives any maximum of the density on a bond between two like atoms of a non-metal or metalloid to those atoms.", "Electrons between the atoms, as in an electride, count as an atom's unless the density has a maximum there.", "The remaining notes are on the crystal's structure and ground state.", "r²SCAN can make the volume of a compound of divalent Eu 5% too small."], "caution": "The crystal's structure or ground state is in some doubt; see the notes after the results.", "structure": {"cell": {"a": 6.061, "c": 12.13}, "sites": [["Eu", "4c", 0, 0.5, 0], ["Eu", "4e", 0, 0, 0.2464], ["As", "2a", 0, 0, 0], ["Se", "2b", 0, 0, 0.5], ["Se", "4d", 0, 0.5, 0.25]], "relaxed_in": "r²SCAN+rVV10", "starting_structure": "a calculated one from the Alexandria database"}, "values": {"mean_charges_e": {"Eu": 1.49, "As": -1.75, "Se": -1.41}, "mean_basin_volumes_Å3": {"Eu": 20.1, "As": 37.4, "Se": 35.0}}, "ground_state": {"method": "r²SCAN+rVV10", "program": "our DFT code", "energy_above_hull_meV_per_atom": 0, "magnetic_order": "ferromagnetic"}, "notes_on_the_results": {"notes": ["The remaining notes are on the crystal's structure and ground state.", "r²SCAN puts europium's filled 4f states too high, which often closes a gap, and then makes its magnetic order unreliable. In that functional the crystal's electrons nearly fill whole bands, so the real one may well be a semiconductor.", "r²SCAN+rVV10 can choose the wrong magnetic order in a metal."]}, "run_times": {"this_property": ["Our DFT code, r²SCAN+rVV10 single point with Bader charges (8 atoms, 432 k-points, spin-polarised): 81 s on 16 vCPUs (Intel Xeon)."]}}